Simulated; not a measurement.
{"formula": "Ti3TaAl2C2", "space_group": "P3m1", "property": "relaxed structure and formation energy", "method": {"name": "r²SCAN", "program": "dft", "known_error": "On alloys and other crystals with few anions or none in our tests, it missed measured formation enthalpies by 0.05 eV per atom and volumes by 1.5% on average. Its competing phases and elements may have used any of our builds. Put on one zero, their energies agreed within 0.13 meV per atom in nine of ten, but about one magnetic run in fifty ended in another state."}, "notes": ["A learned potential took the relaxation's first steps, and DFT finished it. No distortion of lower symmetry was looked for, except any that an order of spins or orbitals brings, so the crystal may be unstable against one.", "The values with spin–orbit coupling rest on a further run, with no atom moved. All the others leave it out.", "The hull is built from a list of measured and predicted phases of these elements, in the same method. Most of those were relaxed by a learned potential and then loosely by DFT, which in a few left the potential's cell as it was.", "In our tests the cohesive energies of 22 transition metals missed by 0.4 eV per atom on average, and a compound carries its elements' errors in proportion.", "The states at the Fermi level are averaged over about 0.1 eV.", "A label such as Ti1 counts that element's sites, in the structure's order.", "The formation energy is relative to ω-Ti (lower in r²SCAN than its usual form), bcc Ta, fcc Al and graphite.", "Our list of phases has no other structure of this formula, so none was compared."], "values": {"formation_energy_eV_per_atom": -0.763, "energy_above_hull_meV_per_atom": 2, "cohesive_energy_eV_per_atom": 6.32, "band_gap_eV": 0.0, "states_at_fermi_level_per_eV_per_atom": 0.34, "unenhanced_sommerfeld_coefficient_mJ_per_K2_per_mol_of_atoms": 0.79, "density_g_per_cm3": 6.0, "volume_Å3_per_atom": 13.92, "magnetic_order": "none", "formation_energy_with_spin_orbit_eV_per_atom": -0.764, "band_gap_with_spin_orbit_eV": 0.0, "states_at_fermi_level_with_spin_orbit_per_eV_per_atom": 0.34, "dimensions_of_bonding": 3, "is_polar": true, "nearest_neighbours_Å": {"Ti–C": 2.1, "Ta–C": 2.18, "Ti–Al": 2.86}, "neighbours": {"Ti1": "3 C at 2.10 Å, 3 Al at 2.88 Å, 3 Ta at 3.00 Å and 6 Ti at 3.05 Å", "Ti2 and Ti3": "3 C at 2.10 to 2.11 Å, 3 Al at 2.86 to 2.88 Å and 9 Ti at 2.90 to 3.05 Å", "Ta": "3 C at 2.18 Å, 3 Al at 2.87 Å, 3 Ti at 3.00 Å and 6 Ta at 3.05 Å", "Al1": "3 Ti at 2.86 Å, 3 Ta at 2.87 Å and 6 Al at 3.05 Å [anticuboctahedron]", "Al2": "6 Ti at 2.88 Å and 6 Al at 3.05 Å [anticuboctahedron]", "C1": "6 Ti (3 at 2.10 and 3 at 2.11 Å) [CTi₆ octahedron]", "C2": "3 Ti at 2.10 Å and 3 Ta at 2.18 Å [CTi₃Ta₃ octahedron]"}, "lowest_mixture_of_other_formulas": [{"formula": "Ti4Ta2Al3C3", "space_group": "C2/c", "share_of_atoms": 0.75, "formation_energy_eV_per_atom": -0.756, "structure_is_from": "OQMD"}, {"formula": "Ti2AlC", "space_group": "P6_3/mmc", "share_of_atoms": 0.25, "formation_energy_eV_per_atom": -0.792, "structure_is_from": "the Materials Project"}], "energy_above_that_mixture_meV_per_atom": 2}, "structure": {"cell": {"a": 3.052, "c": 13.804}, "sites": [["Ti", "1a", 0, 0, 0], ["Ti", "1a", 0, 0, 0.33], ["Ti", "1b", "1/3", "2/3", 0.4972], ["Ta", "1b", "1/3", "2/3", 0.8245], ["Al", "1a", 0, 0, 0.6605], ["Al", "1b", "1/3", "2/3", 0.1651], ["C", "1c", "2/3", "1/3", 0.4131], ["C", "1c", "2/3", "1/3", 0.9174]], "relaxed_in": "r²SCAN", "before_relaxation": {"source": "a calculated one, made by putting other elements into a structure from the Materials Project or the Crystallography Open Database and relaxing it with the learned potential PET-OMat", "space_group": "P3m1", "cell": {"a": 3.078, "c": 13.797}, "sites": [["Ti", "1a", 0, 0, 0], ["Ti", "1a", 0, 0, 0.3307], ["Ti", "1b", "1/3", "2/3", 0.4963], ["Ta", "1b", "1/3", "2/3", 0.8257], ["Al", "1a", 0, 0, 0.6602], ["Al", "1b", "1/3", "2/3", 0.1648], ["C", "1c", "2/3", "1/3", 0.4135], ["C", "1c", "2/3", "1/3", 0.9163]]}}, "notes_on_the_results": {"notes": ["Through its 3 C, Ti1 shares edges with 3 Ta, and corners with 6 Ti (Ti–C–Ti 93°) and 3 Ta. Through their 3 C, Ti2 and Ti3 each share edges with 3 Ti, and corners with 9 Ti (Ti–C–Ti 93 to 180°). Through its 3 C, Ta shares edges with 3 Ti, and corners with 3 Ti and 6 Ta (Ta–C–Ta 89°). That count leaves out Al.", "No lower state came from starting with parallel spins."]}, "run_times": {"relaxation_and_ground_state": ["The learned potential PET-MAD, first guess at the structure, which DFT may not use (8 atoms): 12 s on 4 vCPUs (AMD EPYC).", "r²SCAN single point, 5 runs (8 atoms): from 10 s (288 k-points, light settings) to 17 s (972 k-points) on 4 vCPUs (AMD EPYC), summing to 64 s.", "r²SCAN relaxation, 2 runs (8 atoms): 10 s (432 k-points, 5 steps) and 15 s (972 k-points, 3 steps) on 16 vCPUs (AMD EPYC).", "r²SCAN single point with band energies (8 atoms, 441 k-points, bands at 192 k-points): 28 s on 4 vCPUs (AMD EPYC).", "r²SCAN single point with density of states (8 atoms, 225 k-points, 1,800-point k-mesh for the density of states): 23 s on 4 vCPUs (AMD EPYC).", "r²SCAN+SOC single point with density of states (8 atoms, 225 k-points, 1,800-point k-mesh for the density of states): 19 s on 16 vCPUs (AMD EPYC).", "Together these used 20 vCPU-minutes."]}}